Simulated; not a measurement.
{"formula": "CaInGaO4", "space_group": "Cmcm", "property": "Bader charges", "method": {"name": "r²SCAN, with Bader's analysis of the density", "program": "our DFT code", "known_error": "In our tests on over 100 crystals, our DFT code's and VASP's mean charges of an element differed by 0.01 e in the median, and by about 0.3 e at most, in perchlorates, where our DFT code's match a calculation with all the electrons."}, "notes": ["Sites are numbered by element in the order of the structure's list, and are given only where an element's atoms differ by 0.05 e or more.", "A Bader charge is not an oxidation state: in a salt it's usually smaller, and in an alloy it also counts how the atoms share the space.", "Our own script averages the atoms' charges, and gives any maximum of the density on a bond between two like atoms of a non-metal or metalloid to those atoms.", "The remaining notes are on the crystal's structure and ground state.", "The gap of an oxide of Zn, Cd, In or tetravalent Sn in r²SCAN is often half the real one."], "structure": {"cell": {"a": 6.112, "b": 9.582, "c": 6.583}, "sites": [["Ca", "4a", 0, 0, 0], ["In", "4c", 0, 0.3445, 0.25], ["Ga", "4c", 0, 0.6466, 0.25], ["O", "8f", 0, 0.2428, 0.5227], ["O", "8g", 0.2262, 0.513, 0.25]], "relaxed_in": "r²SCAN", "starting_structure": "a calculated one from the Alexandria database"}, "values": {"mean_charges_e": {"Ca": 1.61, "In": 1.85, "Ga": 1.88, "O": -1.33}, "charges_of_unlike_sites_e": {"O1": -1.3, "O2": -1.37}, "mean_basin_volumes_Å3": {"Ca": 11.6, "In": 14.7, "Ga": 9.0, "O": 15.3}}, "ground_state": {"method": "r²SCAN", "program": "our DFT code", "energy_above_hull_meV_per_atom": 95, "magnetic_order": "none"}, "run_times": {"this_property": ["Our DFT code, r²SCAN single point with Bader charges (14 atoms, 192 k-points): 21 s on 4 vCPUs (AMD EPYC)."]}}